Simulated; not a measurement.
{"formula": "Ca6In2NS", "space_group": "Fm-3m", "property": "magnetic ground state among collinear orders", "method": {"name": "r²SCAN+rVV10", "program": "dft", "known_error": "On insulators without a U in our tests, it told rightly whether a magnet has a net moment or is an antiferromagnet in 124 of 135, missed measured ordered moments by 0.4 μB on average, and gave an order to 9 of 22 that really have none. Its competing phases and elements may have used any of our builds. Put on one zero, their energies agreed within 0.13 meV per atom in nine of ten, but about one magnetic run in fifty ended in another state."}, "notes": ["The moments are spins alone, and a site's is that within a sphere whose radius is about 0.4 of its atom's shortest bond."], "caution": "Some of these results are doubtful; see the notes after them.", "values": {"magnetic_order": "antiferromagnetic", "kind_of_order_is_decided_in_this_method": true, "net_moment_μB_per_formula_unit": 0.0, "site_moments_μB": {"In": [0.32, -0.32]}, "list_of_orders": [{"order": "the ground state's order (spins opposed in half of the In–In pairs at 5.11 Å)", "energy_meV_per_magnetic_atom": -47}, {"order": "spins opposed in 1/6 of the In–In pairs at 5.11 Å", "energy_meV_per_magnetic_atom": -16.6}, {"order": "parallel spins (0.1 μB on In)", "energy_meV_per_magnetic_atom": 0}, {"order": "no moments", "energy_meV_per_magnetic_atom": 7.2}]}, "structure": {"cell": {"a": 10.226}, "sites": [["Ca", "24e", 0.2342, 0, 0], ["In", "8c", 0.25, 0.25, 0.25], ["N", "4a", 0, 0, 0], ["S", "4b", 0.5, 0.5, 0.5]], "relaxed_in": "r²SCAN+rVV10", "starting_structure": "a calculated one from the Alexandria database"}, "ground_state": {"method": "r²SCAN+rVV10", "program": "dft", "energy_above_hull_meV_per_atom": 47}, "notes_on_the_results": {"notes": ["By their coarse meshes of k-points, the list's energies can be several meV off.", "Spins are opposed in half of the In–In pairs at 5.11 Å and in half at 7.23 Å. The spins form (111) layers 3.0 Å apart, two up and two down.", "This is the lowest state found from seven collinear starts. The list's distances and energies, per In, are from rougher runs with fewer k-points, on the structure relaxed from parallel spins. With the two compared states relaxed and with the full k-points, this state lies 63 meV per In below the state without moments. The list leaves out further states, from +21 up. In the list, the states at −16.6, 0 and +7.2 are metals.", "In its magnetic order, a distortion strains the crystal by up to 0.3% and shifts atoms by up to 0.01 Å, which is averaged out in the structure that is given.", "In r²SCAN+rVV10, a gap as narrow as this crystal's is often half the real one, or less."]}}